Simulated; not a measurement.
{"formula": "Sc5Nb", "space_group": "Cmmm", "property": "magnetic ground state among collinear orders", "method": {"name": "r²SCAN", "program": "dft", "known_error": "On metals with no moment on V to Ni or in an f shell in our tests, it told rightly whether a magnet has a net moment or is an antiferromagnet in 4 of 7, gave moments to 7 of 18 that have no magnetic order, and made weak magnets' moments several times too large. Its competing phases and elements may have used any of our builds. Put on one zero, their energies agreed within 0.13 meV per atom in nine of ten, but about one magnetic run in fifty ended in another state."}, "notes": ["The moments are spins alone, and a site's is that within a sphere whose radius is about 0.4 of its atom's shortest bond.", "A label such as Sc1 counts that element's sites, in the structure's order.", "The polarisation is averaged over about 0.1 eV."], "caution": "Some of these results are doubtful; see the notes after them.", "values": {"magnetic_order": "ferrimagnetic", "kind_of_order_is_decided_in_this_method": false, "net_moment_μB_per_formula_unit": 0.49, "magnetisation_T": 0.041, "site_moments_μB": {"Sc1": 0.07, "Sc2": 0.08, "Sc3": 0.11, "Nb": -0.18}, "spin_polarisation_at_fermi_level_percent": 19, "list_of_orders": [{"order": "parallel spins on Nb with Sc3 opposed", "energy_meV_per_magnetic_atom": 0}, {"order": "no moments", "energy_meV_per_magnetic_atom": 1.0}]}, "structure": {"cell": {"a": 4.536, "b": 13.554, "c": 4.544}, "sites": [["Sc", "2a", 0, 0, 0], ["Sc", "4i", 0, 0.3418, 0], ["Sc", "4j", 0, 0.1563, 0.5], ["Nb", "2c", 0.5, 0, 0.5]], "relaxed_in": "r²SCAN", "starting_structure": "a calculated one from the Alexandria database"}, "ground_state": {"method": "r²SCAN", "program": "dft", "energy_above_hull_meV_per_atom": 118}, "notes_on_the_results": {"notes": ["By their coarse meshes of k-points, the list's energies can be several meV off.", "The magnetic order is undecided, since the lowest states are too close to rank with confidence. One of them has no moments, and the values are for another. Spins are opposed in all of the Nb–Sc3 pairs at 3.10 Å and in none of the Sc3–Sc3 pairs at 3.40 Å. DFT often gives a metal weak moments that the real one lacks, so this one's may not be real.", "This is the lowest state found from eight collinear starts. The list's distances and energies, per magnetic atom, are from rougher runs with fewer k-points, on the structure relaxed from parallel spins. With the full k-points, and relaxed only where that promised a gain, the best other state whose large spins aren't parallel lies 1.2 meV per magnetic atom higher. The atoms that count as magnetic here are 2/5 of the Sc and all of the Nb."]}}